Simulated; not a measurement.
{"formula": "Hf(HPO3)2", "space_group": "P-3", "property": "relaxed structure and formation energy", "method": {"name": "r²SCAN+rVV10", "program": "dft", "known_error": "On layered crystals in our tests, it missed measured formation enthalpies by 0.08 eV per atom and volumes by 1.9% on average. Its competing phases and elements may have used any of our builds. Put on one zero, their energies agreed within 0.13 meV per atom in nine of ten, but about one magnetic run in fifty ended in another state."}, "notes": ["A learned potential took the relaxation's first steps, and DFT finished it. No distortion of lower symmetry was looked for, except any that an order of spins or orbitals brings, so the crystal may be unstable against one.", "The values with spin–orbit coupling rest on a further run, with no atom moved. All the others leave it out.", "The hull is built from a list of measured and predicted phases of these elements, in the same method. Most of those were relaxed by a learned potential and then loosely by DFT, which in a few left the potential's cell as it was.", "In our tests the cohesive energies of 22 transition metals missed by 0.4 eV per atom on average, and a compound carries its elements' errors in proportion.", "The formation energy is relative to hcp Hf, H₂ molecules, black P (measured enthalpies usually start from red P or else from white P, which lies higher) and O₂ molecules.", "Our list of phases has no other structure of this formula, so none was compared.", "The gap in r²SCAN+rVV10 is typically 20 to 30% too narrow, by our tests."], "structure": {"cell": {"a": 5.382, "c": 5.347}, "sites": [["Hf", "1a", 0, 0, 0], ["H", "2d", "1/3", "2/3", 0.4361], ["P", "2d", "1/3", "2/3", 0.6966], ["O", "6g", 0.1363, 0.3582, 0.78]], "relaxed_in": "r²SCAN+rVV10", "before_relaxation": {"source": "a calculated one from the Open Quantum Materials Database", "space_group": "P-3", "cell": {"a": 5.408, "c": 5.451}, "sites": [["Hf", "1a", 0, 0, 0], ["H", "2d", "1/3", "2/3", 0.4435], ["P", "2d", "1/3", "2/3", 0.7], ["O", "6g", 0.1582, 0.3555, 0.782]]}}, "values": {"formation_energy_eV_per_atom": -2.357, "energy_above_hull_meV_per_atom": 0, "cohesive_energy_eV_per_atom": 5.59, "band_gap_eV": 5.74, "gap_is_direct": false, "least_direct_gap_eV": 5.78, "density_g_per_cm3": 4.19, "volume_Å3_per_atom": 12.2, "magnetic_order": "none", "formation_energy_with_spin_orbit_eV_per_atom": -2.355, "band_gap_with_spin_orbit_eV": 5.7, "least_direct_gap_with_spin_orbit_eV": 5.73, "dimensions_of_bonding": 2, "is_polar": false, "nearest_neighbours_Å": {"H–P": 1.39, "P–O": 1.52, "Hf–O": 2.06}, "neighbours": {"Hf": "6 O at 2.06 Å [HfO₆ octahedron]", "H": "1 P at 1.39 Å", "P": "1 H at 1.39 Å and 3 O at 1.52 Å", "O": "1 P at 1.52 Å and 1 Hf at 2.06 Å (P–O–Hf 157°)"}, "lowest_mixture_of_other_formulas": [{"formula": "HfP2O7", "space_group": "P2_1/c", "share_of_atoms": 0.545, "formation_energy_eV_per_atom": -2.908, "structure_is_from": "the Materials Project"}, {"formula": "Hf2O(PO4)2", "space_group": "C2/m", "share_of_atoms": 0.236, "formation_energy_eV_per_atom": -3.155, "structure_is_from": "the Materials Project"}, {"formula": "PH3", "space_group": "Pnma", "share_of_atoms": 0.145, "formation_energy_eV_per_atom": -0.027, "structure_is_from": "our own calculations"}, {"formula": "H2", "space_group": "I4/mmm", "share_of_atoms": 0.073, "formation_energy_eV_per_atom": -0.004, "structure_is_from": "the Materials Project"}], "energy_above_that_mixture_meV_per_atom": -20}, "notes_on_the_results": {"notes": ["Through its 6 O, Hf shares corners with 6 P. Through its 1 H and 3 O, P shares corners with 3 Hf.", "The strongest bonds, judged by their lengths, form layers, and the shortest contact between those is H–O at 2.72 Å. Between atoms other than H it is O–O at 3.44 Å.", "No moments survive from a start with parallel spins.", "The band gap is indirect, from a point near k = (0, 0, 0.25) to Γ. At their nearest, the two edges' k-points lie 0.29 Å⁻¹ apart. The least direct gap lies at Γ. Here k is in the reciprocal axes of the conventional cell."]}, "run_times": {"relaxation_and_ground_state": ["The learned potential PET-MAD, first guess at the structure, which DFT may not use (11 atoms): 12 s on 4 vCPUs (Intel Xeon).", "r²SCAN+rVV10 single point, 2 runs (11 atoms): 5 s (4×4×4 k-mesh) and 9 s (81 k-points, spin-polarised) on 4 vCPUs (Intel Xeon).", "r²SCAN+rVV10 relaxation, 2 runs (11 atoms): 9 s (324 k-points, 2 steps) and 10 s (81 k-points, 10 steps) on 16 vCPUs (Intel Xeon).", "r²SCAN+rVV10 relaxation (11 atoms, 81 k-points, 2 steps): 8 s on 4 vCPUs (Intel Xeon).", "r²SCAN+rVV10 single point with band energies (11 atoms, 81 k-points, bands at 91 k-points): 6 s on 16 vCPUs (Intel Xeon).", "r²SCAN+rVV10 single point with band energies (11 atoms, 81 k-points, bands at 13 k-points): 8 s on 4 vCPUs (Intel Xeon).", "r²SCAN+rVV10+SOC single point with band energies (11 atoms, 4×4×4 k-mesh, bands at 8 k-points): 6 s on 16 vCPUs (Intel Xeon).", "Together these used 11 vCPU-minutes."]}}